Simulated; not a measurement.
{"material": "amorphous SiO₂/largely crystalline HfO₂ with an oxide layer of 75% Zr and 25% Pb", "family": "dipole layers between amorphous silica and largely crystalline hafnia", "design": {"dopant": "Zr", "codopant": "Pb", "share": 25}, "added_cations_1e14_per_cm2": {"Pb": 1.81, "Zr": 5.44}, "method": "Learned potentials made this structure. NEP89 quenched the two films, and PET-MAD relaxed them, and then, with every mass set to 25 u, melted the middle of the stack at 5000 K, held it at 3200 K for 4.5 ps, cooled it to 1400 K in 9 ps and then to 100 K, and relaxed it. r²SCAN at 500 eV (PAW, Γ point, dipole correction) then relaxed it for up to 12 steps, towards 0.12 eV/Å. Atoms tagged 0 stayed where the potentials put them, and those tagged 2 moved as one body. The undoped stacks' and crystalline oxides' values were calculated beforehand in the DFT code, with the same PAW files. A threshold shift is the vacuum step of a blank, which is the same stack with a layer of HfO₂, less this stack's.", "check_against_measurements": "This method missed its check: for six elements, differences between mean shifts were 0.32 V off, where 0.25 was allowed and predicting no change gives 0.44. That supports a large change's direction, and not its size. The other quantities are unchecked. No measured shift was compared for Pb. No measured shift was compared for Zr.", "limits": "There is no silicon channel, gate metal or fixed charge, and the layer was put at the interface by hand. The potentials have no explicit long-range electrostatics. PET-MAD's energies favour large dipoles more than r²SCAN's do, so it probably exaggerates differences between layers. The slab's free faces can set its gap. The melt's height is fixed by an assumed volume for each oxide, which the added thickness mostly repeats.", "note": "This is one small glass. Its step scatters from glass to glass by 0.6 to 1.2 V, depending on the layer, so only the mean of many is a prediction. A state's shares are as the DFT code divides it among the atoms, and another division would give other shares.", "zero_of_the_shifts": "The blank only adds HfO₂ to HfO₂, which should shift nothing, yet its vacuum step lies 0.26 ± 0.05 V from that of the stack with no layer, for an unknown cause. So the zero of these shifts is unsure by about that much, and those from the blank were mostly more negative than the measured ones. This layer's mean shift is negative from the blank and positive from the stack with no layer, so the calculation doesn't show which way it moves a threshold.", "threshold_shift_of_all_cells_V": {"mean": -0.246, "standard_error": 0.059, "cells": 128, "mean_from_the_stack_with_no_layer": 0.019}, "r2SCAN": {"vacuum_step_hafnia_less_silica_eV": -0.233, "slab_gap_eV": 4.063, "highest_filled_state_shares": {"O": 0.95, "Si": 0.0, "Hf": 0.05, "Zr": 0.0, "Pb": 0.0}, "lowest_empty_state_shares": {"O": 0.46, "Si": 0.03, "Hf": 0.14, "Zr": 0.13, "Pb": 0.24}, "threshold_shift_V": -1.287, "largest_force_left_eV_per_angstrom": 0.11, "dopants": {"Pb": {"effective_coordination_number": 4.59, "oxygen_bond_angstrom": 2.49, "share_of_its_oxygens_on_Si": 0.0, "share_of_its_oxygens_on_Hf": 0.82}, "Zr": {"effective_coordination_number": 4.4, "oxygen_bond_angstrom": 2.028, "share_of_its_oxygens_on_Si": 0.15, "share_of_its_oxygens_on_Hf": 0.65}}, "Si_O_Si_bridges": 46, "oxygens_on_one_Si": 4, "O_O_bonds": 0}, "structure_from_the_learned_potentials": {"cell_angstrom": [10.5, 10.5, 30.0], "elements": "O Si O Si O O O Si O O Si Si O O Si Si O Si O Si O O O O O O Si O O Si Si O Si O O O O O O O O O Si O Si Si Si Si O O O O O O O O Si Si O O O O Si Si O O Si O O O O Si O O Hf O Hf O O O O O O O Hf Hf O Hf O O O O O O O O O O O Hf O Hf O O O Hf Hf O Hf O Hf O O O O Hf O O O O O Hf Hf Hf O Hf O Hf O O O O O Hf Hf O Hf Hf Hf O Hf O Hf O O Zr O O O O O Pb Zr O O O Zr Zr Zr O Pb O Zr O O O", "tags": "1001101011100111000101100011100111001000000110010111100010001011001111101211211111111112221221112222222121112221222121212221111122212112222111221111111111111111111111", "positions_angstrom": [[6.36, 1.488, 12.477], [8.084, 5.656, 6.88], [2.458, 1.23, 8.076], [1.928, 0.237, 12.195], [3.996, 5.697, 10.084], [4.621, 7.228, 5.785], [2.559, 3.281, 10.085], [8.967, 0.831, 7.464], [3.957, 7.355, 12.533], [5.392, 8.304, 10.663], [3.5, 4.353, 10.888], [7.81, 8.662, 7.081], [7.625, 8.585, 8.714], [8.242, 6.716, 10.875], [2.51, 6.616, 12.336], [6.514, 9.142, 9.808], [8.011, 5.58, 8.508], [2.859, 3.557, 6.047], [8.404, 7.239, 6.553], [8.327, 6.756, 12.505], [5.014, 1.647, 7.522], [9.474, 7.857, 12.919], [2.476, 1.514, 12.996], [6.356, 9.006, 6.449], [0.539, 3.223, 8.244], [4.599, 8.04, 8.248], [6.056, 2.727, 11.462], [9.422, 4.419, 10.488], [6.965, 6.92, 13.306], [5.016, 5.669, 6.199], [3.93, 6.607, 8.674], [7.25, 10.025, 10.941], [1.237, 7.393, 9.5], [1.768, 7.165, 11.004], [9.648, 1.973, 6.515], [4.716, 5.544, 7.777], [1.237, 0.653, 10.754], [10.43, 6.488, 9.232], [6.643, 5.344, 6.115], [5.637, 10.237, 9.038], [2.336, 6.854, 8.432], [2.965, 3.714, 7.658], [6.07, 1.26, 8.669], [7.195, 3.838, 11.686], [4.521, 8.77, 11.985], [10.417, 3.417, 6.726], [4.815, 8.59, 6.719], [9.687, 9.469, 12.613], [9.85, 0.458, 8.758], [9.682, 9.594, 11.011], [8.348, 10.234, 13.218], [2.713, 4.978, 12.194], [1.59, 6.903, 13.582], [3.967, 4.629, 5.452], [7.546, 1.38, 8.022], [0.984, 8.976, 9.324], [6.905, 10.45, 12.46], [3.644, 0.997, 6.934], [3.87, 9.921, 6.504], [9.304, 4.615, 6.495], [4.635, 3.478, 11.688], [1.226, 3.705, 5.743], [9.036, 5.826, 9.739], [8.79, 3.996, 11.917], [8.76, 9.914, 6.676], [3.258, 1.998, 5.687], [0.18, 10.227, 9.919], [5.632, 9.523, 12.941], [6.019, 2.233, 9.935], [9.016, 5.309, 12.938], [2.529, 1.927, 15.936], [2.073, 2.758, 8.61], [10.132, 3.37, 18.734], [3.239, 9.091, 22.726], [6.634, 1.577, 19.779], [8.481, 3.769, 21.0], [1.487, 7.976, 23.012], [4.061, 3.668, 18.1], [1.618, 7.61, 20.901], [5.193, 2.631, 20.802], [6.879, 8.29, 18.174], [7.696, 3.269, 16.12], [1.482, 6.684, 16.503], [1.159, 4.001, 14.595], [3.292, 6.616, 20.337], [5.731, 3.736, 16.825], [4.866, 7.863, 20.908], [10.237, 0.064, 24.115], [8.486, 4.161, 24.541], [4.985, 4.16, 24.548], [6.086, 10.212, 19.573], [8.489, 1.355, 24.49], [1.489, 9.415, 24.538], [9.847, 8.469, 18.3], [2.551, 1.589, 19.155], [4.576, 3.55, 15.192], [10.236, 9.091, 22.725], [8.486, 9.413, 24.541], [4.986, 6.604, 24.491], [3.238, 5.311, 24.117], [10.234, 1.314, 22.53], [3.239, 0.06, 24.117], [1.484, 6.605, 24.484], [8.62, 1.337, 19.58], [1.483, 1.356, 24.487], [10.314, 8.121, 20.195], [10.328, 4.427, 20.43], [2.054, 4.963, 19.772], [6.737, 0.062, 24.117], [3.239, 3.841, 22.726], [8.485, 2.725, 23.015], [0.619, 9.968, 20.326], [6.733, 3.842, 22.727], [3.239, 1.314, 22.535], [4.987, 9.412, 24.544], [2.48, 0.676, 17.382], [6.732, 6.565, 22.535], [3.502, 7.238, 18.48], [6.734, 9.093, 22.725], [1.618, 9.497, 16.569], [10.236, 6.563, 22.53], [8.486, 7.976, 23.014], [6.735, 5.31, 24.119], [5.941, 7.133, 15.051], [0.384, 0.799, 17.936], [3.018, 8.021, 16.789], [8.473, 8.362, 20.937], [6.234, 9.967, 17.32], [1.49, 4.163, 24.54], [3.238, 6.564, 22.533], [4.99, 1.355, 24.493], [4.122, 9.911, 17.224], [8.488, 6.602, 24.485], [3.362, 3.343, 19.945], [6.605, 4.66, 20.572], [10.238, 3.839, 22.725], [4.987, 7.974, 23.016], [1.488, 2.725, 23.013], [10.238, 5.311, 24.114], [9.987, 6.154, 19.621], [6.635, 8.295, 20.143], [7.066, 6.323, 19.744], [4.986, 2.724, 23.017], [6.735, 1.316, 22.533], [9.382, 2.823, 12.816], [10.005, 9.697, 16.825], [4.043, 7.366, 15.288], [9.591, 5.263, 15.696], [8.231, 0.176, 16.988], [0.678, 9.999, 13.056], [6.428, 8.875, 15.67], [1.601, 4.466, 17.335], [2.845, 2.986, 14.315], [9.684, 8.304, 15.473], [9.977, 2.037, 15.947], [3.205, 9.74, 11.85], [9.616, 3.489, 14.754], [0.321, 1.265, 19.922], [8.678, 2.159, 17.507], [1.294, 2.872, 20.916], [8.302, 6.405, 17.766], [6.243, 1.574, 17.749], [0.211, 6.723, 14.969], [6.19, 5.67, 16.394], [6.891, 3.646, 18.854], [4.594, 5.037, 20.536]]}, "structure_after_r2SCAN": {"cell_angstrom": [10.5, 10.5, 30.0], "elements": "O Si O Si O O O Si O O Si Si O O Si Si O Si O Si O O O O O O Si O O Si Si O Si O O O O O O O O O Si O Si Si Si Si O O O O O O O O Si Si O O O O Si Si O O Si O O O O Si O O Hf O Hf O O O O O O O Hf Hf O Hf O O O O O O O O O O O Hf O Hf O O O Hf Hf O Hf O Hf O O O O Hf O O O O O Hf Hf Hf O Hf O Hf O O O O O Hf Hf O Hf Hf Hf O Hf O Hf O O Zr O O O O O Pb Zr O O O Zr Zr Zr O Pb O Zr O O O", "tags": "1001101011100111000101100011100111001000000110010111100010001011001111101211211111111112221221112222222121112221222121212221111122212112222111221111111111111111111111", "positions_angstrom": [[6.321, 1.468, 12.47], [8.084, 5.656, 6.88], [2.458, 1.23, 8.076], [1.97, 0.29, 12.185], [4.007, 5.699, 10.076], [4.621, 7.228, 5.785], [2.564, 3.293, 10.078], [8.967, 0.831, 7.464], [3.97, 7.356, 12.519], [5.396, 8.31, 10.659], [3.506, 4.362, 10.887], [7.81, 8.662, 7.081], [7.625, 8.585, 8.714], [8.269, 6.77, 10.884], [2.516, 6.629, 12.331], [6.519, 9.146, 9.813], [8.011, 5.58, 8.508], [2.859, 3.557, 6.047], [8.404, 7.239, 6.553], [8.344, 6.811, 12.524], [5.014, 1.647, 7.522], [9.518, 7.89, 12.956], [2.534, 1.56, 12.981], [6.356, 9.006, 6.449], [0.539, 3.223, 8.244], [4.599, 8.04, 8.248], [6.045, 2.712, 11.46], [9.412, 4.438, 10.484], [6.999, 7.062, 13.322], [5.016, 5.669, 6.199], [3.93, 6.607, 8.674], [7.256, 10.025, 10.944], [1.236, 7.395, 9.501], [1.774, 7.174, 11.0], [9.648, 1.973, 6.515], [4.716, 5.544, 7.777], [1.267, 0.676, 10.732], [10.43, 6.488, 9.232], [6.643, 5.344, 6.115], [5.637, 10.237, 9.038], [2.336, 6.854, 8.432], [2.965, 3.714, 7.658], [6.07, 1.26, 8.669], [7.211, 3.787, 11.666], [4.527, 8.777, 11.983], [10.417, 3.417, 6.726], [4.815, 8.59, 6.719], [9.725, 9.516, 12.661], [9.85, 0.458, 8.758], [9.707, 9.632, 11.046], [8.357, 10.267, 13.213], [2.721, 4.998, 12.179], [1.616, 6.938, 13.579], [3.967, 4.629, 5.452], [7.546, 1.38, 8.022], [0.984, 8.976, 9.324], [6.914, 10.446, 12.467], [3.644, 0.997, 6.934], [3.87, 9.921, 6.504], [9.304, 4.615, 6.495], [4.641, 3.492, 11.687], [1.226, 3.705, 5.743], [9.03, 5.848, 9.751], [8.791, 4.0, 11.915], [8.76, 9.914, 6.676], [3.258, 1.998, 5.687], [0.192, 10.237, 9.93], [5.649, 9.499, 12.955], [5.992, 2.23, 9.929], [8.938, 5.326, 12.915], [2.56, 2.059, 15.952], [2.073, 2.758, 8.61], [10.167, 3.711, 18.782], [3.232, 9.384, 22.785], [6.658, 1.982, 19.774], [8.461, 4.09, 21.047], [1.479, 8.27, 23.071], [4.036, 3.969, 18.166], [1.61, 7.926, 20.939], [5.18, 2.925, 20.858], [6.866, 8.598, 18.23], [7.754, 3.689, 16.237], [1.606, 7.033, 16.563], [1.284, 4.12, 14.565], [3.3, 6.935, 20.41], [5.757, 4.021, 16.878], [4.868, 8.197, 20.963], [10.23, 0.356, 24.173], [8.478, 4.454, 24.6], [4.977, 4.454, 24.607], [6.181, 10.58, 19.582], [8.481, 1.648, 24.548], [1.482, 9.708, 24.597], [9.769, 8.68, 18.303], [2.555, 1.895, 19.268], [4.613, 3.715, 15.244], [10.229, 9.384, 22.784], [8.478, 9.706, 24.599], [4.979, 6.897, 24.55], [3.231, 5.604, 24.176], [10.226, 1.607, 22.589], [3.232, 0.353, 24.176], [1.476, 6.898, 24.542], [8.65, 1.709, 19.599], [1.475, 1.65, 24.546], [10.297, 8.412, 20.22], [10.319, 4.744, 20.492], [2.064, 5.285, 19.807], [6.73, 0.354, 24.176], [3.232, 4.134, 22.785], [8.478, 3.018, 23.074], [0.575, 10.268, 20.251], [6.726, 4.135, 22.786], [3.231, 1.607, 22.594], [4.98, 9.705, 24.603], [2.549, 0.968, 17.515], [6.724, 6.858, 22.594], [3.608, 7.481, 18.54], [6.727, 9.386, 22.784], [1.679, 9.758, 16.893], [10.229, 6.856, 22.589], [8.478, 8.269, 23.073], [6.728, 5.603, 24.178], [5.945, 7.439, 15.04], [0.39, 1.195, 17.954], [3.147, 8.357, 16.898], [8.473, 8.664, 20.988], [6.328, 10.29, 17.349], [1.482, 4.456, 24.599], [3.231, 6.857, 22.592], [4.983, 1.648, 24.552], [4.209, 10.235, 17.291], [8.481, 6.895, 24.543], [3.363, 3.644, 20.047], [6.59, 5.034, 20.675], [10.23, 4.132, 22.784], [4.979, 8.267, 23.074], [1.481, 3.018, 23.072], [10.23, 5.604, 24.172], [9.977, 6.45, 19.665], [6.631, 8.668, 20.202], [7.056, 6.676, 19.814], [4.978, 3.017, 23.076], [6.728, 1.609, 22.592], [9.466, 2.915, 12.859], [10.055, 10.028, 16.953], [4.07, 7.818, 15.272], [9.686, 5.713, 15.52], [8.281, 0.52, 17.033], [0.735, 10.042, 13.043], [6.545, 9.122, 15.727], [1.743, 4.831, 17.434], [2.924, 3.059, 14.33], [9.963, 8.941, 15.32], [10.01, 2.4, 15.934], [3.235, 9.767, 11.836], [9.776, 3.855, 14.701], [0.302, 1.6, 19.96], [8.785, 2.525, 17.505], [1.288, 3.2, 20.978], [8.222, 6.669, 17.836], [6.25, 1.939, 17.752], [0.335, 7.202, 15.034], [6.11, 5.992, 16.406], [6.816, 4.036, 18.934], [4.581, 5.347, 20.646]]}, "run_times": ["melt and quench of 2 cells with the learned potential PET-MAD, 64 runs (166 atoms): 2,293 to 5,320 s each on 4 vCPUs (AMD EPYC, Intel Xeon).", "r²SCAN relaxation, 128 runs (166 atoms): 128 to 1,080 s each on 16 vCPUs (AMD EPYC, Intel Xeon).", "HSE06 single point, 4 runs (166 atoms): 468 to 737 s each on 16 vCPUs (AMD EPYC, Intel Xeon)."]}